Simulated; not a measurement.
{"material": "amorphous Si₂₉Se₇₁", "family": "selector and phase-change alloys", "design": {"base": "Se", "second": "Si", "second_percent": 29, "third": null, "third_percent": 0, "fourth": null, "fourth_percent": 0}, "nominal_atomic_percent": {"Se": 71.0, "Si": 29.0}, "method": "One cell of this glass, which learned potentials quenched from the melt and DFT then relaxed. One cell's values scatter about the glass's. The melts were cooled under a load, which was chosen to bring six trial glasses near their measured densities. So fast a quench leaves more disorder than a real glass has, and the composition may really crystallise or unmix. VASP then calculated the cells in r²SCAN+rVV10 at one k-point, without spin. A cell counts as relaxed if no force is over 0.15 eV/Å. A learned potential proposes how the ions follow a strain or a field, and directions in which it slides are pinned. That can leave one cell's modulus a fifth too high. The moduli are Voigt's averages, an upper bound. Neighbours are counted within 0.4 Å of the sum of their covalent radii but not across four-membered rings, and their means are over the atoms. The mean bond length averages each kind of bond's median. The formation energy is from the elements' crystals and molecules, whose runs had their own cutoff and k-meshes, with no correction. The electrons' responses are plain r²SCAN's. The spectrum is of independent electrons on a finer mesh, with the empty bands raised by HSE06's shift. Tauc's line is fitted where α is 100,000 to 400,000 per cm. The index is at 1550 nm, from that spectrum alone. The index leaves out the defects' absorption, below the Tauc gap or under 0.25 eV in r²SCAN. A nearly gapless cell's index can be a fifth from the others'.", "check_against_measurements": {"summary": "Against measurements on chalcogenide films and glasses, this method's mean error, and its root-mean-square error in a change, were: density 3% low and 4% (32 cases, and 1 with no value); Young's modulus 14% low and 20% (32 cases); index 7% high and 11% (18 cases); dielectric constant κ 4% high and 24% (8 cases, and 2 with no value); Tauc gap 22% low and 29% (27 cases). Over amorphous materials of all sorts, they were 1% high and 2% for 50 bond lengths, and 1% high and 13% for 53 coordination numbers. Between like materials the Tauc gap did no better than predicting no change. There were too few cases to judge dielectric constant κ. No formation energy or thermal conductivity was compared.", "properties": {"density": {"bar": "met", "least_change_taken_as_resolved": "10%"}, "Young's modulus": {"bar": "missed, with an error in a change of 20%, against a bar of 13% and 44% for predicting no change", "least_change_taken_as_resolved": "22%"}, "refractive index": {"bar": "missed, with an error in a change of 11%, against a bar of 3.5% and 22% for predicting no change", "least_change_taken_as_resolved": "13%"}, "mean bond length": {"bar": "missed, with an error in a change of 2.7% among films, against a bar of 2% and 22% for predicting no change", "least_change_taken_as_resolved": "4%"}, "mean coordination number": {"bar": "missed, with an error in a change of 13% (15% among films), against a bar of 10% and 69% for predicting no change", "least_change_taken_as_resolved": "17%"}}, "failed": {"Tauc gap, between like materials": "an error in a change of 29%, against a bar of 9% and 24% for predicting no change"}}, "atoms_in_the_cell": {"Se": 71, "Si": 29}, "density_g_per_cm3": 3.537, "youngs_modulus_gpa": 15.628, "mean_coordination": 2.6, "mean_bond_length_angstrom": 2.3, "formation_energy_ev_per_atom": -0.359, "bulk_modulus_gpa": 12.303, "shear_modulus_gpa": 6.066, "failures": [], "structure_from_the_learned_potential": {"cubic_cell_side_angstrom": 14.42, "positions_angstrom": {"Se": [[1.533, 10.635, 6.957], [6.135, 6.324, 2.418], [9.742, 0.936, 1.196], [12.244, 10.146, 7.026], [3.859, 7.481, 7.794], [8.778, 5.393, 7.468], [3.997, 9.008, 4.115], [4.594, 2.376, 12.717], [5.472, 11.636, 2.31], [2.375, 13.17, 13.234], [9.83, 8.23, 1.157], [10.562, 4.249, 2.092], [12.271, 4.502, 6.441], [7.79, 13.731, 4.371], [0.377, 7.293, 6.305], [6.102, 8.286, 1.065], [4.662, 12.146, 9.758], [13.408, 6.475, 1.103], [6.755, 13.007, 12.686], [5.858, 7.073, 6.614], [11.06, 7.696, 4.486], [9.701, 11.355, 10.971], [11.247, 3.609, 9.98], [9.961, 9.172, 12.02], [5.753, 5.574, 10.455], [5.588, 5.084, 5.5], [13.231, 13.934, 12.921], [8.385, 5.932, 11.099], [11.63, 1.343, 4.265], [4.571, 6.075, 13.64], [0.514, 12.815, 9.851], [7.606, 2.934, 3.641], [13.569, 1.527, 7.837], [6.869, 9.067, 9.455], [9.454, 1.839, 7.094], [2.172, 12.441, 3.651], [1.631, 4.124, 6.57], [14.176, 9.734, 3.744], [9.822, 0.378, 12.383], [10.505, 14.401, 10.107], [9.659, 11.872, 0.316], [14.35, 5.257, 9.602], [14.319, 9.047, 9.811], [1.935, 0.594, 0.224], [1.31, 8.006, 13.371], [7.537, 3.756, 14.334], [1.337, 4.203, 13.606], [4.163, 3.306, 1.9], [5.044, 11.693, 6.107], [13.372, 2.459, 0.92], [10.719, 11.13, 3.733], [2.339, 6.367, 2.269], [11.254, 7.243, 8.757], [6.818, 12.848, 8.959], [8.281, 7.447, 12.741], [7.677, 9.059, 4.351], [3.261, 4.94, 10.455], [13.397, 13.294, 2.05], [13.479, 13.011, 5.633], [4.602, 0.767, 4.476], [12.312, 6.713, 12.179], [5.697, 3.359, 7.133], [3.771, 8.816, 11.133], [7.675, 2.646, 10.007], [6.104, 0.273, 7.748], [6.183, 0.454, 1.106], [12.853, 10.078, 14.073], [0.843, 1.648, 4.135], [2.448, 0.541, 7.353], [6.183, 10.734, 12.921], [1.329, 1.614, 10.921]], "Si": [[14.08, 0.33, 0.447], [4.075, 11.278, 4.088], [5.902, 9.494, 2.945], [9.722, 9.127, 3.299], [8.743, 2.954, 1.661], [10.92, 5.04, 8.219], [3.423, 4.392, 12.633], [6.566, 0.933, 3.328], [5.634, 2.546, 0.326], [0.899, 1.944, 6.421], [14.259, 9.165, 7.51], [5.459, 10.286, 10.778], [12.148, 9.674, 4.788], [11.465, 2.141, 2.128], [0.858, 0.493, 8.984], [13.11, 7.113, 10.058], [14.234, 5.308, 7.321], [8.984, 12.68, 12.684], [7.867, 3.338, 7.826], [13.503, 7.894, 13.739], [10.588, 9.875, 14.204], [13.547, 0.14, 3.959], [0.629, 11.439, 5.002], [5.097, 7.627, 9.702], [9.755, 1.988, 9.345], [4.257, 5.512, 1.401], [5.901, 13.74, 5.665], [0.796, 13.991, 11.788], [1.137, 6.184, 0.344]]}}, "structure_relaxed_by_dft": {"cubic_cell_side_angstrom": 14.446, "positions_angstrom": {"Se": [[1.557, 10.654, 6.936], [6.12, 6.308, 2.426], [9.702, 0.897, 1.246], [12.278, 10.166, 7.005], [3.882, 7.529, 7.907], [8.814, 5.442, 7.48], [4.019, 9.004, 4.174], [4.57, 2.328, 12.758], [5.517, 11.631, 2.384], [2.392, 13.286, 13.166], [9.751, 8.271, 1.131], [10.54, 4.214, 2.108], [12.3, 4.551, 6.4], [7.766, 13.768, 4.421], [0.397, 7.339, 6.248], [6.037, 8.269, 1.071], [4.68, 12.137, 9.845], [13.422, 6.463, 1.087], [6.822, 13.057, 12.693], [5.839, 7.119, 6.665], [11.106, 7.707, 4.448], [9.831, 11.45, 11.001], [11.336, 3.635, 9.963], [9.882, 9.182, 12.05], [5.801, 5.521, 10.531], [5.582, 5.121, 5.544], [13.233, 13.88, 12.946], [8.455, 6.017, 10.966], [11.689, 1.363, 4.276], [4.558, 6.027, 13.692], [0.489, 12.901, 9.81], [7.555, 2.935, 3.657], [13.595, 1.58, 7.764], [6.902, 9.063, 9.551], [9.52, 1.886, 7.098], [2.2, 12.427, 3.648], [1.629, 4.187, 6.455], [14.189, 9.785, 3.713], [9.868, 0.449, 12.434], [10.593, 0.036, 10.18], [9.736, 11.921, 0.304], [14.436, 5.299, 9.521], [14.363, 9.074, 9.777], [1.883, 0.64, 0.171], [1.324, 8.028, 13.433], [7.51, 3.715, 14.372], [1.313, 4.204, 13.636], [4.126, 3.273, 1.916], [5.014, 11.723, 6.188], [13.336, 2.416, 0.876], [10.71, 11.141, 3.726], [2.318, 6.349, 2.29], [11.299, 7.261, 8.764], [6.838, 12.868, 9.054], [8.296, 7.388, 12.725], [7.701, 8.962, 4.35], [3.286, 4.907, 10.495], [13.43, 13.293, 2.065], [13.516, 13.041, 5.642], [4.57, 0.758, 4.525], [12.405, 6.688, 12.149], [5.749, 3.367, 7.136], [3.836, 8.778, 11.289], [7.763, 2.705, 10.044], [6.162, 0.253, 7.818], [6.164, 0.412, 1.137], [12.84, 10.052, 14.086], [0.88, 1.624, 4.101], [2.494, 0.681, 7.423], [6.199, 10.804, 13.007], [1.158, 1.696, 10.942]], "Si": [[14.074, 0.29, 0.431], [4.1, 11.274, 4.15], [5.911, 9.465, 2.97], [9.728, 9.126, 3.289], [8.709, 2.926, 1.689], [10.968, 5.063, 8.203], [3.408, 4.353, 12.666], [6.525, 0.919, 3.363], [5.602, 2.503, 0.343], [0.925, 1.99, 6.381], [14.298, 9.192, 7.48], [5.483, 10.284, 10.883], [12.168, 9.701, 4.765], [11.458, 2.107, 2.126], [0.827, 0.569, 8.977], [13.176, 7.124, 10.028], [14.273, 5.357, 7.249], [9.063, 12.743, 12.701], [7.916, 3.371, 7.838], [13.53, 7.888, 13.743], [10.566, 9.884, 14.193], [13.591, 0.133, 3.96], [0.63, 11.464, 4.993], [5.144, 7.592, 9.817], [9.828, 2.022, 9.355], [4.237, 5.482, 1.427], [5.88, 13.768, 5.734], [0.747, 14.055, 11.771], [1.134, 6.181, 0.351]]}}, "run_times": ["melt and quench on a learned NEP in LAMMPS, and an anneal on PET-MAD-S 1.6, 6 runs (100 atoms): 915 to 1,177 s each on 4 vCPUs (AMD EPYC).", "r²SCAN+rVV10 relaxation in VASP, 6 runs (100 atoms): 251 to 1,658 s each on 16 vCPUs (AMD EPYC, Intel Xeon).", "r²SCAN response to a field in VASP, 3 runs (100 atoms): 1,691 to 1,984 s each on 16 vCPUs (AMD EPYC).", "r²SCAN+rVV10 force constants in VASP, 3 runs (100 atoms): 474 to 638 s each on 16 vCPUs (AMD EPYC).", "r²SCAN+rVV10 elastic constants in VASP, 6 runs (100 atoms): 870 to 1,277 s each on 16 vCPUs (AMD EPYC, Intel Xeon).", "HSE06 levels in VASP, 4 runs (100 atoms): 179 to 206 s each on 16 vCPUs (AMD EPYC).", "r²SCAN optical spectrum in VASP, 4 runs (100 atoms): 458 to 898 s each on 16 vCPUs (AMD EPYC, Intel Xeon).", "r²SCAN response to a field in VASP, with no result: 81 s on 16 vCPUs (Intel Xeon)."]}